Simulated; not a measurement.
{"formula": "NaNO3", "space_group": "R-3c", "property": "Seebeck coefficient against doping and temperature", "of": {"carriers": "electrons"}, "method": {"name": "Boltzmann equation at a constant relaxation time, on r²SCAN's bands with spin–orbit coupling", "program": "The DFT code and BoltzTraP2 26.3.1", "known_error": "In our only tests with gaps over 1 eV in r²SCAN, on three oxides and TiCoSb, whose gaps reach 2.2 eV, it fell short of all 14 measured coefficients, typically by a third."}, "notes": ["BoltzTraP2 interpolated the bands from 61 k-points that symmetry leaves distinct, and misses further points near the edges by about 1 meV.", "Each mass is that of one parabolic band with as many electrons and the same conductivity or Seebeck coefficient.", "The values without an axis are for grains of all orientations side by side.", "While one sign of carrier conducts, the coefficient depends on how the relaxation time changes with energy, and not on its length. The second set of values has scattering in proportion to the density of states, which in doped crystals missed measurements by more, nearly always falling short, and sometimes had the wrong sign.", "Doping only moves the Fermi level in the static crystal's bands, which is crude at 10²¹ per cm³. Phonon drag and polarons are left out, and whether the crystal can be so doped or so heated isn't calculated.", "The remaining notes are on the crystal's structure and ground state.", "The gap in r²SCAN is typically 20 to 30% too narrow, by our tests."], "caution": "Some of these results are doubtful; see the notes after them.", "structure": {"cell": {"a": 5.075, "c": 16.39}, "sites": [["Na", "6b", 0, 0, 0], ["N", "6a", 0, 0, 0.25], ["O", "18e", 0.2466, 0, 0.25]], "relaxed_in": "r²SCAN", "starting_structure": "a measured one from the Crystallography Open Database"}, "values": {"net_doping_per_cm3": [1e+18, 1e+19, 1e+20, 1e+21], "seebeck_coefficient_microvolt_per_K": {"300 K": [-630, -432, -238, -77], "600 K": [-712, -514, -317, -134], "900 K": [-760, -562, -364, -174]}, "seebeck_coefficient_with_scattering_by_density_of_states_microvolt_per_K": {"300 K": [-583, -386, -197, -47], "600 K": [-666, -468, -272, -92], "900 K": [-711, -512, -315, -126]}, "seebeck_coefficient_by_axis_microvolt_per_K": {"a": {"300 K": [-628, -430, -236, -77], "600 K": [-712, -513, -317, -134], "900 K": [-758, -559, -362, -171]}, "c": {"300 K": [-645, -447, -253, -74], "600 K": [-719, -521, -323, -135], "900 K": [-774, -576, -378, -193]}}, "conductivity_over_relaxation_time_1e18_per_ohm_m_s": {"300 K": [0.011, 0.11, 1.1, 10], "600 K": [0.01, 0.1, 1.0, 9.3], "900 K": [0.0091, 0.091, 0.9, 8.3]}, "conductivity_over_relaxation_time_by_axis_1e18_per_ohm_m_s": {"a": {"300 K": [0.015, 0.15, 1.4, 13], "600 K": [0.013, 0.13, 1.3, 12], "900 K": [0.012, 0.12, 1.2, 11]}, "c": {"300 K": [0.004, 0.04, 0.41, 4.4], "600 K": [0.0041, 0.041, 0.41, 3.8], "900 K": [0.0038, 0.038, 0.37, 3.5]}}, "fermi_level_above_the_conduction_band_bottom_eV": {"300 K": [-0.13, -0.07, 0.0, 0.12], "600 K": [-0.31, -0.19, -0.06, 0.1], "900 K": [-0.51, -0.33, -0.15, 0.06]}, "conductivity_mass_in_electron_masses": {"300 K": [2.6, 2.6, 2.6, 2.8], "600 K": [2.8, 2.8, 2.8, 3.0], "900 K": [3.1, 3.1, 3.1, 3.4]}, "seebeck_mass_in_electron_masses": {"300 K": [2.9, 2.9, 2.9, 2.7], "600 K": [2.7, 2.7, 2.7, 2.6], "900 K": [2.6, 2.6, 2.6, 2.5]}, "highest_power_factor_over_relaxation_time_1e10_W_per_m_K2_s": {"300 K": 7.7, "600 K": 17, "900 K": 25}, "doping_at_that_power_factor_per_cm3": {"300 K": 3e+20, "600 K": 7e+20, "900 K": 1e+21}, "seebeck_coefficient_at_that_power_factor_microvolt_per_K": {"300 K": -147, "600 K": -159, "900 K": -174}, "gap_of_these_bands_eV": 3.65}, "ground_state": {"method": "r²SCAN", "program": "dft", "energy_above_hull_meV_per_atom": 0, "magnetic_order": "none"}, "notes_on_the_results": {"notes": ["The bands have a gap of 3.65 eV, against a gap of 3.65 eV without spin–orbit coupling.", "Within 0.3 eV of their bottom, the conduction bands have minima at Γ (one valley) and at the zone-boundary point k = (0, 0, 1.5) (one valley, 0.25 eV higher). Here k is in the reciprocal axes of the conventional cell. Valleys with a barrier of under 15 meV between them count as one.", "The highest power factor is sought among the dopings of 10¹⁷ to 10²¹ per cm³ that give the coefficient the carriers' own sign, and leave the Fermi level within 0.5 eV of the gap. At 900 K it is still rising at one of those limits."]}, "run_times": {"this_property": ["r²SCAN+SOC single point with band energies, 2 runs (10 atoms, 108 k-points): 8 s (bands at 49 k-points) and 9 s (bands at 52 k-points) on 16 vCPUs (AMD EPYC).", "BoltzTraP2, band interpolation and Boltzmann transport (10 atoms, 6 bands, 61 irreducible k-points): 5 s on 4 vCPUs (Intel Xeon).", "BoltzTraP2, band interpolation and search for valleys (10 atoms, 6 bands, 61 irreducible k-points): 2 s on 4 vCPUs (Intel Xeon).", "Together these used 5.0 vCPU-minutes."]}}